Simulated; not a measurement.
{"film": "amorphous InGaZnO₄ of low density (5.53 g/cm³)", "defect": "one H in an oxygen vacancy", "method": "Plane-wave PAW DFT in VASP 6.6.1, with the potentials In_d, Ga_d_GW, Zn, O and H, at 450 eV, in a periodic amorphous cell of about 72 metal atoms, made self-consistent at the one k-point (¼, ¼, ¼). Each run begins with a rough one in PBEsol, which in a charged cell gives a BRMIX warning, as it starts from neutral atoms. Every run is a single point at a structure that r²SCAN relaxed in our DFT code, in a cell that a learned potential had quenched. A defect's structure is a minimum from a search about one site. It needn't be the lowest there, nor its charge the stable one. The cell has one defect for about 100 O, and a uniform background cancels any charge. Its O are matched to the perfect film's by the least movement, which also names any vacant site, and a distance from the defect is from the nearest of that site and its H. r²SCAN and LAK are meta-GGAs, and HSE06 is a screened hybrid. A shift is a core electron's binding energy, as XPS sees it, less its element's mean in the perfect cell. An initial-state shift has no hole, and is that of the depth of r²SCAN's 1s level, for the metals too. A shift with the hole comes from the cost in total energy of taking an electron from one atom's O 1s, In 3d, Ga 2p or Zn 2p shell and out of the cell, while the valence electrons relax, without spin, and the atoms and the other core electrons are held. That cost less the 1s level's depth is set against its mean over eight O, or two atoms of that metal, drawn at random from the perfect cell, and the difference is added to the initial-state shift. A defect's cell is aligned with the perfect one on the levels of the half of the atoms that lie furthest from the defect. The atoms described are any hydroxyl's O, the nearest metal to any H on metal and, where electrons are trapped, the nearby metal or pair of metals whose spheres gain most s electrons in r²SCAN. Beside an H, those must also match the metals that hold the electrons in our DFT code. If that leaves no O or no metal, the most changed one is added, which is that within 4 Å whose 1s level the defect moves most, up or down. In, Ga and Zn count as bonded to O within 2.65, 2.35 and 2.5 Å, and to H within 2.45, 2.2 and 2.25, and H to O within 1.3.", "film's_making": "The film is modelled by 8 cubic, periodic and stoichiometric cells of 168 atoms, with no surface and no hydrogen of their own. A learned potential cooled each from a melt, at 10 K/ps from 1,900 to 700 K, in a swollen box that it then released, which left it less dense, with wider voids. r²SCAN relaxed the cells to zero pressure, though a cube keeps a shear stress of about 1 GPa, and aged them: it put a vacancy (neutral, and +2) or a proton at each O, or a hydride beside each metal atom, relaxed, undid that and relaxed again, and kept any form that was over 0.04 eV lower with no O–O or metal–metal bond. A wider search can still find lower ones. A sputtered or ALD film isn't made so, and its structure may differ.", "known_errors": "An initial-state shift can have the wrong sign beside a defect: in our first 450 or so defects, r²SCAN's hole added 0.4 to 1.0 eV at a hydroxyl, and took 0.3 to 1.0 eV from a metal with trapped electrons, 0.2 ± 0.1 from a hydride's metal and 0.1 ± 0.2 from an O beside a vacancy. Beside a charged defect that was alone, with no free carriers, the shifts would be roughly 0.2 eV higher for each positive charge and lower for each negative one, which can be 100% of them, and that isn't added. The few drawn atoms leave the zero of the shifts with a hole unsure by about 0.04 eV, or 8% of a shift of 0.5 eV. In five defects' cells, a cutoff of 600 eV or four k-points moved r²SCAN's shifts by at most 0.01 eV, or 2% of their mean size. Between gases, such shifts were within about 5% of those of PySCF with all electrons, though each metal had only two or three gases. No larger cell was tried, and no second code has repeated a film.", "lab_check": "Against hydroxyls' measured O 1s shifts in eight crystalline hydroxides and oxyhydroxides, r²SCAN's were 14% (0.16 eV) off on average, mostly too small, which passes our bar of 25%. LAK's and HSE06's were 12% off. In amorphous InGaZnO₄, ZnGa₂O₄ and ZnAl₂O₄, seven separations of O 1s from a metal's line, less the same in that metal's own oxide, were 92% (0.23 eV) off in r²SCAN, which misses that bar, though the sources themselves scatter by 0.1 to 0.3 eV. The shifts of metal–metal bonds in GaSe and InSe had the right sign and were 33% too small, but are too few for a test. No shift at a vacancy or a hydride was checked.", "series": "XPS shifts: single H atoms in oxygen vacancies in amorphous InGaZnO₄ of low density (5.53 g/cm³)", "cell": {"name": "cell 7, site 147, from a later search", "atoms_with_no_defect": "In24 Ga24 Zn24 O96", "side_Å": 13.14, "film's_density_g/cm³": 5.53}, "charge": "−1", "hydrogen_is": "H on metal", "metals_about_the_vacant_site_in_the_perfect_film": "GaZn2", "atoms_within_4_Å_of_the_defect_or_described_below,_by_their_numbers_in_this_cell,_xyz_in_Å": "the vacant site: -1.62 1.58 1.38; H 167: 0.00 0.00 0.00; Ga 24: -2.71 2.00 2.23; Ga 36: 1.47 -0.16 -0.51; Zn 68: -2.55 0.35 0.50; O 121: -1.64 3.30 3.06; O 124: -0.26 -2.07 -1.43; In 19: -0.80 -0.37 -2.50; O 159: 2.46 0.69 0.78; O 94: 0.42 3.38 0.85; O 81: 1.40 0.38 -2.37; O 123: -2.56 -0.61 -1.19; Ga 39: -0.78 4.34 1.82; O 112: -1.99 -1.66 1.41; O 89: -0.95 1.68 -2.29; O 114: -1.26 -0.25 3.78; O 100: -3.58 1.36 3.75; O 125: -4.27 3.15 1.60; O 88: 2.50 -1.65 -1.02; Zn 64: 1.75 2.27 1.62; Zn 67: 2.27 -0.41 2.39; In 3: -2.06 -2.68 -0.49; Ga 44: -0.82 -1.80 2.80; O 79: -2.12 4.93 0.75; O 72: -4.73 0.02 0.82; O 99: 1.08 -1.91 2.81; Ga 27: 0.15 0.61 4.51; O 118: 1.52 1.17 3.38; Ga 25: 0.68 2.06 -3.20", "about_this_form": ["Its H is bonded as at charge +1, and metals nearby trap the two further electrons. Except in Ga-rich films with no In, such forms nearly always lie over their site's form at +1 in HSE06, even with the Fermi level at the conduction edge."], "atoms": [{"line": "O 1s of atom 124", "is": "the most changed O within 4 Å", "neighbours_(and_how_many_O_each_metal_has)": "In at 2.05 Å (5 O), In at 2.08 Å (5 O), In at 2.13 Å (6 O)", "from_the_defect_Å": 2.53, "in_the_perfect_film": "Ga at 1.93 Å (4 O), In at 2.14 Å (5 O), In at 2.27 Å (6 O), In at 2.34 Å (6 O)", "moved_from_there_Å": 0.39, "initial-state_shift_in_r²SCAN_eV": -0.38, "of_which_the_change_from_the_perfect_film_eV": -0.94, "shift_with_the_hole_eV": {"r²SCAN": -0.49, "LAK": -0.49, "HSE06": -0.49}}, {"line": "Ga 2p of atom 36", "is": "the nearest metal to an H on metal", "neighbours": "O at 1.83, 1.88 and 1.94 Å; H at 1.56 Å; nearest metal Zn at 3.02 Å", "from_the_defect_Å": 1.56, "in_the_perfect_film": "O at 1.76, 1.83, 1.87 and 1.93 Å; nearest metal In at 3.01 Å", "moved_from_there_Å": 0.51, "initial-state_shift_in_r²SCAN_eV": 0.03, "of_which_the_change_from_the_perfect_film_eV": -0.2, "shift_with_the_hole_eV": {"r²SCAN": -0.14, "LAK": -0.13, "HSE06": -0.15}}, {"line": "Ga 2p of atom 24", "is": "a metal with a share of the trapped electrons", "neighbours": "O at 1.87, 1.87 and 2.04 Å; nearest metal Zn at 2.40 Å", "from_the_defect_Å": 1.45, "in_the_perfect_film": "O at 1.80, 1.82, 1.84 and 1.93 Å; nearest metal Ga at 2.98 Å", "moved_from_there_Å": 0.51, "s_electrons_gained_in_r²SCAN": 0.12, "initial-state_shift_in_r²SCAN_eV": -0.35, "of_which_the_change_from_the_perfect_film_eV": -0.2, "shift_with_the_hole_eV": {"r²SCAN": -0.8, "LAK": -0.81, "HSE06": -0.86}}, {"line": "Zn 2p of atom 68", "is": "a metal with a share of the trapped electrons", "neighbours": "O at 1.95, 2.23 and 2.27 Å; nearest metal Ga at 2.40 Å", "from_the_defect_Å": 1.78, "in_the_perfect_film": "O at 1.87, 1.92, 2.09 and 2.15 Å; nearest metal In at 3.03 Å", "moved_from_there_Å": 0.21, "s_electrons_gained_in_r²SCAN": 0.1, "initial-state_shift_in_r²SCAN_eV": 0.68, "of_which_the_change_from_the_perfect_film_eV": 0.41, "shift_with_the_hole_eV": {"r²SCAN": 0.07, "LAK": 0.05, "HSE06": -0.02}}], "other_atoms_within_4_Å": {"columns": "the atom (and its neighbours), its distance from the defect in Å, its initial-state shift in r²SCAN, and the change in that from the perfect film, in eV", "rows": ["O 121 (Ga2Zn) 2.40 -0.46 -0.45", "In 19 (5 O, was 6 O) 2.65 0.16 -0.31", "O 159 (GaZn2) 2.67 -0.46 -0.45", "O 94 (GaZn2, was InGaZn2) 2.76 -0.29 -0.27", "O 81 (InGa3) 2.78 0.59 0.18", "O 123 (In3Zn) 2.89 -0.28 -0.19", "Ga 39 (4 O) 2.91 -0.37 -0.24", "O 112 (In2GaZn) 2.95 0.13 -0.09", "O 89 (InGaZn) 2.99 -0.42 0.11", "O 114 (InGa2) 3.04 0.02 0.10", "O 100 (InGa2) 3.09 -0.54 -0.40", "O 125 (InGa2) 3.09 0.05 -0.42", "O 88 (InGa2) 3.16 0.12 -0.07", "Zn 64 (4 O) 3.29 0.00 0.27", "Zn 67 (4 O) 3.32 0.10 -0.03", "In 3 (6 O) 3.41 -0.11 -0.41", "Ga 44 (4 O) 3.43 0.16 -0.06", "O 79 (InGa2) 3.44 0.17 -0.13", "O 72 (In2Zn2) 3.53 0.07 -0.44", "O 99 (InGaZn, was In2GaZn) 3.57 0.35 0.07", "Ga 27 (4 O) 3.72 -0.37 0.14", "O 118 (InGaZn2) 3.74 -0.01 -0.02", "Ga 25 (5 O, was 6 O) 3.87 -0.09 -0.13"]}, "initial-state_shifts_in_r²SCAN_of_the_cell's_95_O": {"mean_change_from_the_perfect_film_of_the_16_within_4_Å_eV": -0.21, "greatest_eV": {"here": 0.65, "at_the_same_sites_in_the_perfect_film": 0.65}, "number_over_+0.8_eV": {"here": 0, "at_the_same_sites_in_the_perfect_film": 0}}, "rough_addition_to_the_shifts_beside_the_defect_if_it_were_alone,_with_no_background_or_free_carriers,_as_a_point_charge_in_the_film's_calculated_static_permittivity_eV": -0.23, "mean_seconds_for_one_hole_on_16_vCPUs,_with_the_last_two_starting_from_r²SCAN's_orbitals": {"the start in PBEsol": 345, "r²SCAN": 603, "LAK": 672, "HSE06": 3115}, "run_times": ["r²SCAN ground state, with core levels and field gradients, in VASP, 2 runs (168 atoms): 681 to 713 s each on 16 vCPUs (AMD EPYC, Intel Xeon).", "single points with a core hole in r²SCAN, then LAK, then HSE06, in VASP, 4 runs (168 atoms): 3,903 to 5,076 s each on 16 vCPUs (AMD EPYC, Intel Xeon).", "LAK ground state, with core levels and field gradients, in VASP (168 atoms): 903 s on 16 vCPUs (AMD EPYC).", "HSE06 ground state, with core levels and field gradients, in VASP (168 atoms): 2,206 s on 16 vCPUs (Intel Xeon)."]}